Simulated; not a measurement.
{"title": "HF breaking the Si–N back bond of (*N)₂SiF₂, with a second HF as the proton's relay, on amorphous Si₃N₄ with 4.3 F and 4.3 NH per nm² (after 1 HF), at site 1", "sort": "cleavage of a back bond", "process": "chemical etching, by neutral molecules or atoms in a vacuum, with no ions, light or solvent", "equation": "(*N)₂SiF₂ + HF(g) + HF(g) → (*N)SiF₃ + *NH + HF(g)", "notation": "A star marks an atom that is bound to the rest of the solid, a dot a dangling bond, and (g) one molecule or atom in the gas.", "surface": "amorphous Si₃N₄ with 4.3 F and 4.3 NH per nm². The surface had already been through (*N)₃SiF + HF(g) → (*N)₂SiF₂ + *NH. Each earlier step gave the lowest such product that a search found, whatever its barrier. The values are those of this slab's site 1 alone, and a glass's other sites can differ widely, even with the same formula.", "molecules": ["HF, hydrogen fluoride"], "series": [{"series": "A molecule breaks one of a surface atom's bonds (the etchant: HF; the surface: amorphous Si₃N₄ with 4.3 F and 4.3 NH per nm²; the site: 1; the bond: to *N (a back bond); the atom's end groups: F₂; the atom's bonds to the solid: 2; the earlier steps: 1 × HF)", "what_changes": "the proton's relay", "here": "HF"}, {"series": "A molecule breaks one of a surface atom's bonds (the etchant: HF; the proton's relay: HF; the atom's end groups: F₂; the atom's bonds to the solid: 2; the earlier steps: 1 × HF; the kind of bond: one to the solid)", "what_changes": "the surface and its site, and where an atom has unlike bonds the one that breaks", "here": "amorphous Si₃N₄ with 4.3 F and 4.3 NH per nm²; site 1; (*N)₂SiF₂; bond to *N (a back bond)"}, {"series": "A molecule breaks one of a surface atom's bonds (the etchant: HF; the proton's relay: HF; the surface: amorphous Si₃N₄ with 4.3 F and 4.3 NH per nm²; the site: 1; the atom's end groups at first: F; the kind of bond: one to the solid; the earlier steps' gas: HF)", "what_changes": "the number of earlier steps on that atom", "here": "1, (*N)₂SiF₂, bond to *N (a back bond)"}], "method": {"slab": "The slab was cut from a glass that learned NEP potentials quenched from the melt, and that r²SCAN+rVV10 relaxed to zero stress. Its lower part is held, and the cut bonds there are capped with H. The learned PET-MAD-S 1.6 annealed both the glass and the slab's top, and r²SCAN+rVV10 then chose among several forms. For this record DFT relaxed all but the 39 held atoms of the slab's 97 (Si₃₁N₄₁H₁₉F₆), in a periodic cell of 10.73 by 10.87 Å at 87° (1.16 nm²) that is 25 Å high. The cell's sides and the held atoms' places were set beforehand, with our DFT code, another plane-wave PAW code.", "dft": "Plane-wave PAW DFT in VASP 6.6.1, with a cutoff of 500 eV, the Γ point alone, Gaussian smearing of 0.01 eV and a dipole correction. Each gas is one molecule in a box, at the same cutoff. The PAW datasets are VASP's F_GW_new, H_GW, N_GW_new and Si, whose projectors are applied in real space on slabs. Structures were converged on r²SCAN+rVV10's own forces, to 0.03 eV/Å unless a doubt says otherwise, by our optimiser, in which a learned potential only chooses the next point. Each energy is then a single point from a fresh start, with its total moment held at a whole number. Where a closed shell on a slab had orbitals that polarise easily, or a narrow gap, a start with opposed moments was tried too, and a triplet if that won, if the gap was narrow or, in r²SCAN+rVV10, if one atom had filled and empty levels close together. A molecule with a small gap was tried at other total moments. Other methods began from r²SCAN+rVV10's moments, and on a slab kept an open shell's total. The lowest state is given, and that search can miss a lower one. The values in HSE06-D3(BJ), rev-vdW-DF2 and RPBE are such single points on r²SCAN+rVV10's structures, and not those methods' own minima or saddles. RPBE has no dispersion term, so can put a state that dispersion binds, as it does a large adsorbed molecule, far too high. The values on a finer k-mesh are single points on the same structures. Short launches in RPBE start each run, seed its spins, and print the charges of r²SCAN+rVV10's orbitals, which they then hold still. Their energies and forces, of which VASP can warn, aren't used. HSE06's exact exchange is on VASP's coarser grid (PRECFOCK = Fast), which by an estimate puts about 1% of such cases off by 0.02 to 0.05 eV, or over 10% of a small value.", "search": "Paths were searched with the potential PET-MAD (PET-MAD-S 1.6, learned from r²SCAN without spin), with D3(BJ) added. From 2 choices of reacting atoms it relaxed 170 poses with the bonds half made, tried to climb from 20 of them to saddles, and drove the bonds from 16 other starts, and found 34 paths, repeats included. 5 of the lowest paths were then tried in DFT. The record gives one that runs downhill from the gas if there is one, and otherwise the lowest, preferring those without side reactions. Each saddle has a negative curvature in DFT, and was followed down on both sides. A lower path, or another reaction altogether, may exist. Any barrier between the gas and the path's start wasn't searched for in DFT. Beside those counts, a second search from 31 new starts, with another learned potential, offered DFT two further paths. The path that is given came from it. The lowest product was also sought by a second search, from new starts. Adsorbed forms were then sought again, by 236 relaxations on PET-MAD, this time also keeping those in which a proton passes to a base. DFT relaxed none of the new forms.", "zero_point_terms": "They are harmonic, from the vibrations of 11 atoms at and around the reacting bonds, with all the others held. DFT's are from central differences of 0.03 Å, which soften the turning of an X–H, so that a free H₂'s or HF's reads up to about 200i cm⁻¹. "}, "known_errors": ["Where 17 saddles from the same search were set against experiments, mostly for small molecules on silicon and metals, r²SCAN+rVV10's energy from the gas was off by 0.38 eV on average (70% of their mean size), and too low in 16. Against seven measured activation energies of eliminations from silanes, halodisilanes and germanes in the gas, r²SCAN+rVV10 with zero-point terms was off by 0.18 eV on average (8%), and missed our mark on the changes between like reactions (0.28 eV off, or about 100% of their mean size). On those molecules ωB97M-V (7%) and CCSD(T) (5%) met our marks. The highest step of one atom's removal didn't predict the measured activation energies of eight whole etches of Si and SiO₂, and missed our mark. Three of those, all by halogens or their atoms, had a stage for which no path to a stable product was found, and the other five were off by 0.8 eV on average (about 80%). These checks, and any counts of repeated searches, are from calculations in our DFT code, another code. The quickest 26 of 28 steps that were searched afresh in both codes had the same sort of outcome, though in one a search found only a part of the path. Their r²SCAN+rVV10 barriers and other energies differed by a mean 0.018 eV (under 2%), and by at most 0.05 eV but for two reaction energies (0.13 and 0.28 eV), whose searches probably found different products. The other 2 weren't compared.", "In a random 44 steps with a whole barrier, a harder search from another seed moved that by a mean 0.04 eV (3%), and lowered no highest saddle by over 0.05 eV, but in two it found only a barrier 0.3 or 0.5 eV (5 or 48%) higher. Of eight with a partial or stray path, it lowered one by 1.05 eV (75% of those barriers' mean). Of 11 with no barrier, it gave a saddle in one. ", "Energies are electronic ones, extrapolated to no smearing, with no zero-point, thermal or entropy terms and no spin–orbit coupling. They hold for this slab and coverage, and the slab's size wasn't varied for this case.", "A lower adsorbed form may still lie nearby. ", "A surface that earlier steps prepared may not be in its lowest form. "], "doubts": ["This is one patch of 1.2 nm² of one glass, whose sites differ from each other and from other patches'. Its top has tetrahedra that share an edge, which may be unusually reactive.", "Some of these results are doubtful; see the notes after them."], "reacting_bonds": {"mechanism_searched": "The reacting Si atom gains F, and the N atom from which it parts gains H. The proton goes by way of a second HF, which takes it and gives up one of its own.", "site_and_mechanism": "by a relay", "bonds_to_form": ["Si71–F98", "F100–H99", "N70–H101"], "bonds_to_break": ["F98–H99", "F100–H101", "Si71–N70"]}, "outcome": "One saddle was found on the path.", "values": [{"quantity": "barrier, for a part of the step", "definition": "The energy of the saddle less that of the adsorbed complex. The path itself starts 0.11 eV above the latter, and no barrier between those two was calculated.", "eV": {"r²SCAN+rVV10": 0.76, "HSE06-D3(BJ)": 0.88, "rev-vdW-DF2": 0.73, "RPBE": 0.86, "r²SCAN+rVV10 on a finer k-mesh": 0.76}, "agreement": "The slab's 3 methods with dispersion span 0.15 eV, or 20% of r²SCAN+rVV10's value.", "zero_point_term_to_add_eV": {"r²SCAN+rVV10": -0.04}}, {"quantity": "saddle's energy from the gas, for a part of the step", "definition": "The energy of the saddle less that of the reactants apart. It's negative where the saddle lies below the gas's level.", "eV": {"r²SCAN+rVV10": -0.27, "HSE06-D3(BJ)": -0.02, "rev-vdW-DF2": -0.2, "RPBE": 0.49, "r²SCAN+rVV10 on a finer k-mesh": -0.27}, "agreement": "The slab's 3 methods with dispersion agree on the sign, and span 0.25 eV, or 93% of r²SCAN+rVV10's value. RPBE, without dispersion, has the opposite sign to r²SCAN+rVV10.", "zero_point_term_to_add_eV": {"r²SCAN+rVV10": 0.11}}, {"quantity": "reverse barrier, for a part of the step", "definition": "The energy of the saddle less that of the path's end.", "eV": {"r²SCAN+rVV10": 1.6, "HSE06-D3(BJ)": 1.62, "rev-vdW-DF2": 1.43, "RPBE": 1.56, "r²SCAN+rVV10 on a finer k-mesh": 1.6}, "agreement": "The slab's 3 methods with dispersion span 0.19 eV, or 12% of r²SCAN+rVV10's value.", "zero_point_term_to_add_eV": {"r²SCAN+rVV10": -0.08}}, {"quantity": "adsorption energy", "definition": "The energy of the adsorbed complex less that of the reactants apart. It's negative where the gas binds, before it reacts. Only places near the reacting sites were searched.", "eV": {"r²SCAN+rVV10": -1.03, "HSE06-D3(BJ)": -0.9, "rev-vdW-DF2": -0.93, "RPBE": -0.37, "r²SCAN+rVV10 on a finer k-mesh": -1.03}, "agreement": "The slab's 3 methods with dispersion agree on the sign, and span 0.13 eV, or 13% of r²SCAN+rVV10's value. RPBE, without dispersion, has the same sign as r²SCAN+rVV10.", "zero_point_term_to_add_eV": {"r²SCAN+rVV10": 0.15}}, {"quantity": "reaction energy", "definition": "The energy of the products apart less that of the reactants apart. It's negative where the step releases energy. The surface after was relaxed from this path's end, and may not be in its lowest form.", "eV": {"r²SCAN+rVV10": -1.09, "HSE06-D3(BJ)": -0.93, "rev-vdW-DF2": -0.9, "RPBE": -0.69, "r²SCAN+rVV10 on a finer k-mesh": -1.09}, "agreement": "The slab's 3 methods with dispersion agree on the sign, and span 0.19 eV, or 17% of r²SCAN+rVV10's value. RPBE, without dispersion, has the same sign as r²SCAN+rVV10.", "zero_point_term_to_add_eV": {"r²SCAN+rVV10": 0.12}}, {"quantity": "reaction energy to the lowest product found", "definition": "The same equation's energy, to the lowest product of a separate search over sites and conformers, which a learned potential proposed and DFT relaxed. No path to that product was calculated. This case's series take this value. Its route or site: by a relay. In it N66 is bonded to H101, Si63 and Si51; Si71 is bonded to F95, F98, F96 and N70; F98 is bonded to Si71; H101 is bonded to N66.", "eV": {"r²SCAN+rVV10": -1.49, "HSE06-D3(BJ)": -1.38, "rev-vdW-DF2": -1.3, "RPBE": -1.19, "r²SCAN+rVV10 on a finer k-mesh": -1.48}, "agreement": "The slab's 3 methods with dispersion agree on the sign, and span 0.19 eV, or 13% of r²SCAN+rVV10's value. RPBE, without dispersion, has the same sign as r²SCAN+rVV10."}, {"quantity": "reaction energy before anything leaves", "definition": "The energy of the path's end less that of the reactants apart.", "eV": {"r²SCAN+rVV10": -1.88, "HSE06-D3(BJ)": -1.65, "rev-vdW-DF2": -1.64, "RPBE": -1.07, "r²SCAN+rVV10 on a finer k-mesh": -1.87}, "agreement": "The slab's 3 methods with dispersion agree on the sign, and span 0.24 eV, or 13% of r²SCAN+rVV10's value. RPBE, without dispersion, has the same sign as r²SCAN+rVV10.", "zero_point_term_to_add_eV": {"r²SCAN+rVV10": 0.19}}, {"quantity": "desorption energy of what leaves", "definition": "The energy of the products apart less that of the path's end. It includes the surface's relaxation afterwards, and no barrier to it was searched for. In r²SCAN+rVV10 its surface after the step lies 0.40 eV above the lowest product found, so a better way to the gas may need up to that much less.", "eV": {"r²SCAN+rVV10": 0.79, "HSE06-D3(BJ)": 0.72, "rev-vdW-DF2": 0.73, "RPBE": 0.38, "r²SCAN+rVV10 on a finer k-mesh": 0.79}, "agreement": "The slab's 3 methods with dispersion agree on the sign, and span 0.07 eV, or 9% of r²SCAN+rVV10's value. RPBE, without dispersion, has the same sign as r²SCAN+rVV10.", "zero_point_term_to_add_eV": {"r²SCAN+rVV10": -0.07}}], "notes": ["Where two minima follow each other on the path, the saddle between them wasn't located. They can differ in conformation or in bonding.", "No rate is given, since the barrier or the vibrations that were calculated don't support one."], "states": {"about": "All of these are r²SCAN+rVV10's, unless a key names another method. An atom's number is its place in the cell, and a bonded neighbour is any atom within about 1.3 times the sum of the covalent radii, which at a saddle can be a mere contact. Energies count from the surface before the step, with any arriving gas far away. An imaginary wavenumber is from DFT's curvature along a direction that the optimiser's model gave, so its size is roughly a lower limit. Stiff vibrations are the harmonic ones above 1300 cm⁻¹, of the atoms around the reacting bonds alone. A slab's gap and edges are those of the whole thin slab at its k-points, surface states and underside included, so they aren't the material's own. Where a molecule has no bound empty level, its LUMO is a state of its box. The dipole is the whole cell's, and is positive where its positive end is on top. Bader's charges are from VASP's smooth valence density, in basins that critic2 found, and in tests lay up to 0.23 e from those of our DFT code (about 6% of Si's, and 10% of H's). ", "in_order": [{"state": "the surface before the step", "is": "a minimum", "lengths_Å": {"Si71–N70": 1.72}, "bonded_neighbours_Å": {"N70": "Si71 1.72, Si69 1.74, Si60 1.77", "Si71": "F95 1.58, F96 1.58, N70 1.72, N66 1.74"}, "bader_charges_e": {"N70": -2.31, "Si71": 3.19}, "gap_eV": {"r²SCAN+rVV10": 4.18, "HSE06-D3(BJ)": 5.04}, "band_edges_from_the_vacuum_eV": {"r²SCAN+rVV10": {"highest_filled": -6.28, "lowest_empty": -2.1}, "HSE06-D3(BJ)": {"highest_filled": -6.97, "lowest_empty": -1.93}}, "dipole_e_Å": -0.65}, {"state": "the first arriving gas", "is": "a molecule of HF", "lengths_Å": {"F98–H99": 0.92}, "stiff_vibrations_per_cm": [4055], "bonded_neighbours_Å": {"F98": "H99 0.92", "H99": "F98 0.92"}, "bader_charges_e": {"F98": -0.77, "H99": 0.77}, "homo_lumo_gap_eV": {"r²SCAN+rVV10": 9.72, "HSE06-D3(BJ)": 10.73}}, {"state": "the second arriving gas", "is": "a molecule of HF", "lengths_Å": {"F100–H101": 0.92}, "stiff_vibrations_per_cm": [4055], "bonded_neighbours_Å": {"F100": "H101 0.92", "H101": "F100 0.92"}, "bader_charges_e": {"F100": -0.77, "H101": 0.77}, "homo_lumo_gap_eV": {"r²SCAN+rVV10": 9.72, "HSE06-D3(BJ)": 10.73}}, {"state": "the adsorbed complex", "is": "a minimum off the path, the lowest that was found with the gas whole, which may lie at another site", "energy_eV": -1.03, "lengths_Å": {"F100–H99": 1.55, "F98–H99": 0.95, "F100–H101": 0.99, "H101–N70": 1.58, "F98–H87": 2.06}, "stiff_vibrations_per_cm": [2666, 3393], "bonded_neighbours_Å": {"N70": "Si71 1.76, Si69 1.77, Si60 1.81", "H87": "N68 1.01", "F98": "H99 0.95", "H99": "F98 0.95", "F100": "H101 0.99", "H101": "F100 0.99"}, "bader_charges_e": {"N70": -2.27, "H87": 0.51, "F98": -0.83, "H99": 0.8, "F100": -0.8, "H101": 0.73, "sum over the atoms from the gas": -0.09}, "gap_eV": {"r²SCAN+rVV10": 4.21, "HSE06-D3(BJ)": 5.05}, "dipole_e_Å": -0.94}, {"state": "the path's start", "is": "a minimum", "energy_eV": -0.92, "lengths_Å": {"Si71–F98": 4.85, "F100–H99": 1.62, "N70–H101": 1.61, "F98–H99": 0.94, "F100–H101": 0.99, "Si71–N70": 1.76}}, {"state": "the saddle", "is": "a saddle", "energy_eV": -0.27, "lengths_Å": {"Si71–F98": 2.16, "F100–H99": 1.24, "N70–H101": 1.13, "F98–H99": 1.07, "F100–H101": 1.35, "Si71–N70": 1.84}, "angles_deg": {"H99–F98–Si71": 108, "N70–Si71–F98": 80, "F98–H99–F100": 159, "H101–F100–H99": 78, "F100–H101–N70": 175, "Si71–N70–H101": 103}, "imaginary_wavenumber_per_cm": 297, "stiff_vibrations_per_cm": [1325, 1406, 1716, 2136], "bonded_neighbours_Å": {"N70": "H101 1.13, Si69 1.81, Si60 1.83, Si71 1.84", "Si71": "F96 1.58, F95 1.58, F98 2.16, N66 1.78, N70 1.84", "F98": "H99 1.07, Si71 2.16", "H99": "F98 1.07, F100 1.24", "F100": "H99 1.24", "H101": "N70 1.13"}, "bader_charges_e": {"N70": -2.16, "Si71": 3.2, "F98": -0.8, "H99": 0.74, "F100": -0.77, "H101": 0.58}, "gap_eV": {"r²SCAN+rVV10": 4.26, "HSE06-D3(BJ)": 5.1}, "dipole_e_Å": -1.12}, {"state": "intermediate 1", "is": "a minimum", "energy_eV": -0.69, "lengths_Å": {"Si71–F98": 1.71, "F100–H99": 0.95, "N70–H101": 1.03, "F98–H99": 1.59, "F100–H101": 1.81, "Si71–N70": 1.97}}, {"state": "the path's end", "is": "a minimum", "energy_eV": -1.88, "lengths_Å": {"Si71–F98": 1.57, "F100–H99": 1.0, "N70–H101": 1.01, "F98–H99": 4.04, "F100–H101": 3.74, "Si71–N70": 3.37}, "stiff_vibrations_per_cm": [2583, 3577], "bonded_neighbours_Å": {"N70": "H101 1.01, Si69 1.69, Si60 1.74", "Si71": "F98 1.57, F96 1.58, F95 1.58, N66 1.71", "F98": "Si71 1.57", "H99": "F100 1.00", "F100": "H99 1.00", "H101": "N70 1.01"}, "bader_charges_e": {"N70": -2.01, "Si71": 3.24, "F98": -0.83, "H99": 0.72, "F100": -0.81, "H101": 0.49}, "gap_eV": {"r²SCAN+rVV10": 4.24, "HSE06-D3(BJ)": 5.03}, "dipole_e_Å": -0.68}, {"state": "the surface after the step", "is": "a minimum", "lengths_Å": {"Si71–F98": 1.57, "N70–H101": 1.01, "Si71–N70": 3.34}, "stiff_vibrations_per_cm": [3573], "bonded_neighbours_Å": {"N70": "H101 1.01, Si69 1.70, Si60 1.74", "Si71": "F98 1.57, F96 1.58, F95 1.58, N66 1.71", "F98": "Si71 1.57", "H101": "N70 1.01"}, "bader_charges_e": {"N70": -2.01, "Si71": 3.24, "F98": -0.84, "H101": 0.49}, "gap_eV": {"r²SCAN+rVV10": 4.2, "HSE06-D3(BJ)": 5.07}, "band_edges_from_the_vacuum_eV": {"r²SCAN+rVV10": {"highest_filled": -6.06, "lowest_empty": -1.87}, "HSE06-D3(BJ)": {"highest_filled": -6.74, "lowest_empty": -1.66}}, "dipole_e_Å": -0.51}, {"state": "the leaving gas", "is": "a molecule of HF", "lengths_Å": {"F100–H99": 0.92}, "stiff_vibrations_per_cm": [4050], "bonded_neighbours_Å": {"H99": "F100 0.92", "F100": "H99 0.92"}, "bader_charges_e": {"H99": 0.77, "F100": -0.77}, "homo_lumo_gap_eV": {"r²SCAN+rVV10": 9.72, "HSE06-D3(BJ)": 10.73}}]}, "structures": {"about": "Positions in Å of the reacting groups and the atoms that hold them, with the vacuum along +z. The minima and saddles are r²SCAN+rVV10's. The slab is periodic in its plane, so two bonded atoms may be printed a cell apart.", "the path's start": "Si60 4.52 10.65 12.19; N66 2.89 13.50 12.61; Si69 2.21 9.39 12.93; N70 3.26 10.72 13.48; Si71 2.80 12.36 13.90; F95 3.84 12.77 15.01; F96 1.39 12.36 14.61; F98 3.55 7.72 15.10; H99 4.05 8.43 15.47; F100 4.70 9.92 15.47; H101 4.10 10.29 14.78", "the saddle": "Si60 4.56 10.66 12.15; N66 2.89 13.47 12.62; Si69 2.20 9.40 12.87; N70 3.28 10.73 13.46; Si71 2.84 12.42 14.06; F95 4.10 12.96 14.83; F96 1.37 12.74 14.55; F98 2.69 11.31 15.91; H99 3.47 10.58 15.92; F100 4.32 9.78 15.49; H101 3.79 10.28 14.35", "the path's end": "Si60 4.50 10.63 12.25; N66 3.00 13.76 12.77; Si69 2.21 9.31 12.88; N70 3.27 10.50 13.47; Si71 3.28 13.72 14.46; F95 4.24 12.56 14.92; F96 4.03 15.02 14.97; F98 1.94 13.54 15.25; H99 0.23 9.95 14.55; F100 -0.26 10.81 14.73; H101 3.47 10.58 14.46"}, "notes_on_the_results": {"doubts": ["Si71–N70 parted between intermediate 1 and the path's end, where no saddle was located, so the saddles given are those of other parts of the step."]}, "run_times": ["search for the lowest product with the learned potential PET-MAD and D3(BJ), 3 runs (97 to 101 atoms): 363 to 404 s each on 16 vCPUs (AMD EPYC, Intel Xeon).", "r²SCAN+rVV10 relaxation in VASP, with the learned potential PET-MAD choosing the steps, 2 runs (95 to 97 atoms): 328 to 342 s each on 16 vCPUs (AMD EPYC).", "r²SCAN+rVV10 single point in VASP, after a rough start in RPBE, 23 runs (95 to 101 atoms): 137 to 576 s each on 32 vCPUs (AMD EPYC, Intel Xeon).", "r²SCAN+rVV10 relaxation of a molecule in VASP, with the learned potential PET-MAD choosing the steps, 2 runs (2 atoms): 73 to 112 s each on 8 vCPUs (AMD EPYC).", "r²SCAN+rVV10 single point of a molecule in VASP, after a rough start in RPBE, 4 runs (2 atoms): 38 to 98 s each on 8 vCPUs (AMD EPYC).", "relaxations with the learned potential PET-MAD and D3(BJ) (97 atoms): 327 s on 8 vCPUs (AMD EPYC).", "search for the step's paths with the learned potential PET-MAD and D3(BJ) (101 atoms): 3,364 s on 16 vCPUs (AMD EPYC).", "starts for a second search with the learned potential PET-MAD and D3(BJ) (101 atoms): 405 s on 8 vCPUs (AMD EPYC).", "searches for saddles and their ends with a learned potential, and not DFT (101 atoms): 156 s on one shared H100.", "single points on a second search's paths with the learned potential PET-MAD and D3(BJ) (101 atoms): 233 s on 4 vCPUs (AMD EPYC).", "r²SCAN+rVV10 relaxation in VASP, with the learned potential PET-MAD choosing the steps, 11 runs (97 to 101 atoms): 179 to 460 s each on 32 vCPUs (AMD EPYC, Intel Xeon).", "r²SCAN+rVV10 search for saddles and their ends in VASP, with the learned potential PET-MAD choosing the steps (101 atoms): 6,945 s on 32 vCPUs (AMD EPYC).", "first guesses at the step's saddles with the learned potential PET-MAD and D3(BJ) (99 atoms): 391 s on 16 vCPUs (AMD EPYC).", "relaxations with a learned potential, and not DFT (99 atoms): 40 s on one shared H100.", "checks of the proposed structures with the learned potential PET-MAD and D3(BJ) (99 atoms): 25 s on 8 vCPUs (Intel Xeon).", "rev-vdW-DF2 single point in VASP, after a rough start in RPBE, 6 runs (97 to 101 atoms): 102 to 161 s each on 16 vCPUs (AMD EPYC, Intel Xeon).", "RPBE single point in VASP, after a rough start in RPBE, 6 runs (97 to 101 atoms): 84 to 138 s each on 16 vCPUs (AMD EPYC).", "HSE06-D3(BJ) single point in VASP, after a rough start in RPBE, 6 runs (97 to 101 atoms): 150 to 249 s each on 32 vCPUs (AMD EPYC, Intel Xeon).", "rev-vdW-DF2 single point of a molecule in VASP, after a rough start in RPBE, 2 runs (2 atoms): 34 s each on 8 vCPUs (AMD EPYC).", "RPBE single point of a molecule in VASP, after a rough start in RPBE, 2 runs (2 atoms): 15 to 20 s each on 8 vCPUs (AMD EPYC).", "HSE06-D3(BJ) single point of a molecule in VASP, after a rough start in RPBE, 2 runs (2 atoms): 29 to 30 s each on 8 vCPUs (AMD EPYC).", "r²SCAN+rVV10 force constants by finite differences in VASP, 5 runs (97 to 101 atoms): 1,908 to 3,633 s each on 32 vCPUs (AMD EPYC, Intel Xeon).", "r²SCAN+rVV10 force constants by finite differences in VASP, 2 runs (2 atoms): 263 to 314 s each on 8 vCPUs (AMD EPYC).", "search for adsorbed complexes with the learned potential PET-MAD and D3(BJ), 2 runs (101 atoms): 503 to 739 s each on 16 vCPUs (Intel Xeon)."]}